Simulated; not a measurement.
{"formula": "MgZnNI", "space_group": "Pnma", "property": "orbital make-up of the electronic states", "method": {"name": "r²SCAN, with Löwdin's projections of the states", "program": "our DFT code", "known_error": "In our tests on 61 crystals, our DFT code and VASP agreed within 0.05 eV on a centre and 1 point on a share nine times in ten, but another choice of orbitals often changes a share by 10 to 60% of itself, and typically moves a centre by 0.1 eV, or by 0.3 for an early metal's d and 0.7 for a metal's p."}, "notes": ["Our DFT code projects the states on free atoms' orbitals, made orthogonal by Löwdin's method, and our own script averages over energy, so counts and shares are approximate.", "A shell's centre is the mean energy of the middle 80% of its filled states, over all its element's atoms, and its marks are the means around their 10% and 90% points. Its count includes its share of the bonds, so a formally empty shell has one too.", "What a shell has below the lowest energy that is counted, as in the 2s bands of N, O and F, is left out, so its count can be short.", "In our tests against measurement (in arXiv:1505.05245 and arXiv:2007.11150), r²SCAN put the d states of Zn and Cd 1.6 to 3.2 eV too high.", "Energies are from the valence-band top, and states are counted down to −12 eV, or −17 for Zn 3d. A shell may have gaps between its marks, so its centre is a mean and needn't be a level. Weight in a distant band can pull a mark far out, and the centre too.", "The shares of the highest filled and the lowest empty state are means over any states that are degenerate with them. Those within 0.3 eV can differ, since a flatter band nearby can outweigh that state.", "These states are calculated without spin–orbit coupling, which would split I 5p.", "The remaining notes are on the crystal's structure and ground state.", "The gap in r²SCAN is typically 20 to 30% too narrow, by our tests."], "caution": "Some of these results are doubtful; see the notes after them.", "structure": {"cell": {"a": 6.659, "b": 6.071, "c": 8.229}, "sites": [["Mg", "4c", 0.1492, 0.25, 0.3145], ["Zn", "4a", 0, 0, 0], ["N", "4c", 0.448, 0.25, 0.3738], ["I", "4c", 0.424, 0.25, 0.8762]], "relaxed_in": "r²SCAN", "starting_structure": "a calculated one, made by putting other elements into a structure from the Materials Project or the Crystallography Open Database and relaxing it with the learned potential PET-OMat"}, "values": {"filled_shells": {"Zn 3d": {"electrons_per_atom": 9.9, "centre_eV": -5.47, "lower_mark_eV": -5.9, "upper_mark_eV": -4.6}, "N 2p": {"electrons_per_atom": 4.9, "centre_eV": -1.44, "lower_mark_eV": -4.6, "upper_mark_eV": -0.3}, "I 5p": {"electrons_per_atom": 5.7, "centre_eV": -1.77, "lower_mark_eV": -3.5, "upper_mark_eV": -0.3}}, "shares_within_0.3_eV_of_the_valence_band_top_percent": {"I 5p": 49, "N 2p": 44, "Zn 3d": 4, "the rest": 4}, "shares_within_0.3_eV_of_the_conduction_band_bottom_percent": {"N 2p": 5, "Zn 3d": 4, "I 5p": 3, "the rest": 88}, "shares_of_the_highest_filled_state_percent": {"N 2p": 57, "I 5p": 33, "Zn 3d": 6, "the rest": 3}, "shares_of_the_lowest_empty_state_percent": {"Zn 3d": 4, "N 2p": 3, "the rest": 92}}, "ground_state": {"method": "r²SCAN", "program": "our DFT code", "energy_above_hull_meV_per_atom": 2, "magnetic_order": "none"}, "notes_on_the_results": {"notes": ["The rest of the states lies in shells that aren't named, such as most elements' outer s, or in no orbital, as between the atoms. At the conduction-band bottom it is so large that the named shells are a poor description. Most metals' empty p shells aren't projected on, so their neighbours' counts and shares take in part of that weight."]}, "run_times": {"this_property": ["Our DFT code, r²SCAN single point with density of states (16 atoms, 48 k-points, 567-point k-mesh for the density of states): 37 s on 16 vCPUs (Intel Xeon)."]}}